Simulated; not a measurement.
{"formula": "Ca6ZrSe8", "space_group": "Fm-3m", "property": "surface energy and band edges", "of": {"face": "(3 1 1)", "terminations": ["Se, with 3 Ca at 0.70 Å beneath it as cut", "3 Se, with Ca3Zr at 0.84 Å beneath it as cut"]}, "method": {"name": "r²SCAN+rVV10 on a slab", "program": "dft"}, "notes": ["The cut parts a slightly buckled plane of atoms, and a face that ends in the whole plane can have very different values.", "The cut breaks 13.2 Ca–Se (2.93 to 2.94 Å) and 0.9 Zr–Se (2.73 Å) bonds per nm², for the two new faces together.", "The slab's two sides differ, so its energy and stress are their means, and any pair of numbers is in the order of the terminations.", "The slab is bare and stoichiometric. A learned potential (PET-OMat) chose its cut.", "The remaining notes are on the crystal's structure and ground state.", "The gap in r²SCAN+rVV10 is typically 20 to 30% too narrow, by our tests."], "caution": "Some of these results are doubtful; see the notes after them.", "values": {"mean_surface_energy_J_per_m2": null, "ionisation_energy_eV": null, "electron_affinity_eV": null}, "structure": {"cell": {"a": 11.72}, "sites": [["Ca", "24d", 0, 0.25, 0.25], ["Zr", "4a", 0, 0, 0], ["Se", "8c", 0.25, 0.25, 0.25], ["Se", "24e", 0.2331, 0, 0]], "relaxed_in": "r²SCAN+rVV10", "starting_structure": "a calculated one, made by putting other elements into a structure from the Materials Project or the Crystallography Open Database and relaxing it with the learned potential PET-OMat", "slab": {"atoms": 75, "thickness_A": 17.7, "surface_cell": {"a": 8.29, "b": 14.35, "gamma": 106.8}}}, "ground_state": {"method": "r²SCAN+rVV10", "program": "dft", "energy_above_hull_meV_per_atom": 12, "magnetic_order": "none"}, "notes_on_the_results": {"notes": ["As cut, the slab has an electric field inside, from a polar cut or from charge that passes between its sides, and it wasn't relaxed. Another termination of this face needn't have one. Such a field tilts a slab's levels, and makes its energy depend on its thickness. So its figures are unreliable, and none is given as a value."], "on_the_method": {"known_error": "None applies, since it gives no value."}}, "run_times": {"this_property": ["The learned potential PET-OMat, first guess at the structure, which DFT may not use (15 atoms): 9 s on 4 vCPUs (AMD EPYC).", "The learned potential PET-OMat, screening and relaxations of candidate slabs, 4 runs (at most 128 atoms): from 68 s (1 face) to 2.1 min (7 faces) on 16 vCPUs, summing to 6.5 min.", "r²SCAN+rVV10 single point, 18 runs: from 12 s (45 atoms, 9 k-points, cell with vacuum) to 5.9 min (75 atoms, 28 k-points, cell with vacuum) on 16 vCPUs, summing to 25 min.", "r²SCAN+rVV10 single point, 6 runs: from 13 s (15 atoms, 36 k-points) to 42 s (30 atoms, 9 k-points, cell with vacuum) on 4 vCPUs (Intel Xeon), summing to 3.0 min.", "r²SCAN+rVV10 relaxation in a fixed cell, 8 runs (4 k-points, cell with vacuum): from 17 s (30 atoms, 4 steps) to 2.5 min (90 atoms, 6 steps) on 16 vCPUs, summing to 7.4 min.", "r²SCAN+rVV10 single point with band energies, 4 runs (cell with vacuum): from 31 s (45 atoms, 9 k-points, bands at 10 k-points) to 5.0 min (90 atoms, 4 k-points, bands at 10 k-points) on 16 vCPUs, summing to 11 min.", "r²SCAN+rVV10 single point with band energies, 2 runs (15 atoms, bands at 1 k-point): 8 s (3×3×3 k-mesh) and 12 s (16 k-points) on 4 vCPUs (Intel Xeon).", "HSE06 single point, 5 runs: from 21 s (15 atoms, 3×3×3 k-mesh) to 3.3 min (60 atoms, 2 k-points, cell with vacuum) on 16 vCPUs, summing to 8.3 min.", "Together these used 16 vCPU-hours.", "These runs were for 6 cuts of its faces together."]}}